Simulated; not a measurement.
{"step": "Ru(CO)* → Ru* + CO*", "covered_by": "O*, 18 in the cell, or 16.7 a nm²", "face": "RuAl(100)", "about": "Part of a network of reactions for the thermal atomic layer deposition of RuAl on itself. The slab was cut from the crystal at rev-vdW-DF2's lattice (a = 2.993 Å), and is 8.8 Å thick, with its lowest 57% of atoms held and Al outermost. In rev-vdW-DF2 it had the lowest surface energy of 8 endings of 5 low-index faces that aren't polar, each in its smallest cell, at chemical potentials midway between those of the film's equilibria with its two neighbouring solids. In rev-vdW-DF2's tests of this slab with Cl, CO and an adatom, a finer k-mesh than the energies' moved an energy of adsorption by up to 0.02 eV (0.9%), a wider cell (where the site was the same) by 0.02 eV (0.9%), and more held layers by 0.02 eV (1.2%), where the percentages are of those energies' mean size.", "method": "Plane-wave PAW DFT in our DFT code. rev-vdW-DF2 made the structures and vibrations, from starts that learned potentials proposed, and r²SCAN+rVV10, optB88-vdW and RPBE are single points on those structures. optB88-vdW is close kin to rev-vdW-DF2, so their agreement shows little. RPBE has no dispersion, so it binds large fragments too weakly, to the slab and to each other. A star marks what is adsorbed. Energies are electronic, with no zero-point energy unless they say so. PET-MAD ran with D3 dispersion. The slab is Al48Ru36, with its lowest 48 atoms held, in a cell of 1.07 nm² by 27.5 Å, with a dipole correction. Its k-mesh is 2×2 shifted for structures and 3×3 for energies, which are extrapolated from a Gaussian smearing of 0.2 eV. Each energy had a search for lower electronic states. rev-vdW-DF2's also tested for a magnet, and the other methods have spin only where it found one. In a bond or a structure the slab's atoms are marked (s) and the layer's (l), and z is from the slab's highest atom under the layer alone. Atoms count as bonded within 1.22 times the sum of their covalent radii plus 0.1 Å, and hollows of different stacking aren't told apart. Wavenumbers are with the slab held still, so by the reduced mass the stretch of a bond to one of its atoms is too low, by up to about half where that atom is much the lighter. The layer is held still too, so the stretch of a heavy atom's bond to one of its light atoms can be several times too low. The layer's copies are spectators, and whatever the equation names is added to them. Every structure has that same count, which stay whole on the slab but are arranged anew, and its energy is taken against the layer alone, as its own search arranged it, which needn't be the lowest way. What is added can squeeze the spectators into the rest of a small cell, which can cost more than on a wide face at this coverage. Only a metal atom that is added, bare or in a complex, may bond to spectators, and not if one of its ligands is their like. Any other bond to one counts as another species, and so as another step. Whether such a layer would form, or last at a process's temperature, isn't tested here. Each reactant and product is at its lowest found, in a cell of its own with the whole layer.", "the_layer_alone_in_rev-vdW-DF2": {"copies_by_their_bonds": {"O to 2 Al and 2 Ru": 6, "O to 2 Al": 6, "O to 3 Al and 1 Ru": 6}, "copies_under_a_slab_atom": 6, "it_rebuilds_the_face": "It moves atoms of the slab by up to about 1.1 Å."}, "search": "The learned potential PET-MAD began 36 scans and 80 guesses with the bonds half made, tried tops in 96 further arrangements of the spectators, and refined the lowest. DFT tried 1 of its lowest paths, and a lower one may exist. Moves between sites, of the spectators too, are taken to be faster than the step.", "known_errors": ["Against 15 barriers of small molecules on Ru, Rh, Ir and NiAl, derived from measurements (three are those of functionals that match molecular beams, one of them RPBE), the mean absolute error was 0.41 eV (46% of the mean size) in rev-vdW-DF2, 0.50 (55%) in r²SCAN+rVV10, 0.35 (39%) in optB88-vdW and 0.16 (18%) in RPBE. On average rev-vdW-DF2 put the 7 from the gas 0.56 eV (77%) too low, the 5 splittings on the surface 0.29 eV (31%) too low and the 3 recombinations 0.28 eV (22%) too high. In rev-vdW-DF2, 29 differences between them of over 0.2 eV (0.87 on average) were 58% off, and 86% had the right sign. So rev-vdW-DF2 missed our pass mark (0.2 eV and 25%, with differences under 50% off and 85% right in sign). RPBE met it. Trends between faces are barely tested. No measured case had a halogen, a precursor or a large ligand, or was on Mo or a silicide.", "In all 26 whole reactions that were checked against tabulated enthalpies (of metal halides, carbonyls and RuO₄), all four methods put the way from the gaseous precursor to the film too far uphill, by a mean 1.6 to 1.9 eV a molecule (47% to 57% of the mean size). Their spread doesn't show this error, and how it's shared among the steps is unknown.", "That check is of clean faces. Among spectators only two values were checked, water's binding among O on Ru and CO's barrier to burning among O on Rh (with 0.44 of a layer, against the measured 0.5), and the mean absolute error was 0.18 eV (20% of the mean size) in rev-vdW-DF2, 0.33 (37%) in r²SCAN+rVV10, 0.18 (21%) in optB88-vdW and 0.27 (30%) in RPBE. These are too few for a pass.", "A lower arrangement may exist. A fragment that is no step's reactant has seldom had such a start.", "Of 161 random states and tops on covered faces, a search twice as long from another seed found one lower by over 0.1 eV for 29 (18%), by 1.12 eV at most, and only a higher one for 25. It found one for 1 of the 2 that had none.", "In 14 random cases with no spin in the narrower cells, VASP's r²SCAN+rVV10 gave the saddles' heights over their two ends within 0.008 eV of this program's on average (1.0% of their mean size), and 0.04 eV at worst."], "outcome": "On the lowest proposed path DFT couldn't converge this step's saddle, so the barrier is only an estimate, which may be too high or too low. The top is no stationary point: DFT relaxed it with its reacting coordinates held where PET-MAD's path was highest, and with springs on any other bond within the adsorbate that was about to part. ", "top_above_the_reactants_eV": {"clean": {"rev-vdW-DF2": 1.91, "r²SCAN+rVV10": 1.99, "optB88-vdW": 1.91, "RPBE": 2.17}}, "in_rev-vdW-DF2": {"apart": {"Ru(CO)*": "Ru to 3 Al and 1 Ru; Ru to a spectator's O (×2)"}, "at_the_top": {"bonds_to_the_slab_Å": {"Ru1–Al(s)": [2.34, 2.48, 2.65], "Ru1–Ru(s)": [2.96], "C2–Al(s)": [2.33]}, "own_bonds_Å": {"C2–O3": 1.14}, "bader_charge_e": -0.45, "bader_charges_e": {"Ru1": -0.36, "C2": 1.01, "O3": -1.1}, "work_function_eV": {"the_layer_alone": 5.74, "with_it": 5.42}, "moment_of_the_cell_μB": 0.99, "wavenumbers_cm-1": "44 75 145 147 155 214 227 315 2087", "to_the_nearest_spectators_Å": ["Ru1–O(l) 1.99", "Ru1–O(l) 2.17", "C2–O(l) 2.81"]}}, "doubts": ["Some of these results are doubtful; see the notes after them."], "notes_on_the_results": {"doubts": ["Ru(CO)*, with the layer, moves an atom of the slab by about 1.72 Å, so it doesn't simply lie on the face as that was cut.", "The top, with the layer, moves an atom of the slab by about 1.79 Å, so it doesn't simply lie on the face as that was cut.", "The top has a moment in r²SCAN+rVV10 that differs from rev-vdW-DF2's by over 2 μB, so that energy may include the slab's own magnetism."]}, "run_times": ["a search for a fragment's layers with the learned potential PET-MAD (109 atoms): 3,048 s on 16 vCPUs (AMD EPYC).", "anneals by molecular dynamics, and relaxations with a learned potential, and not DFT (102 atoms): 70 s on one shared H100.", "relaxations with a learned potential, and not DFT (102 atoms): 1 s on one shared H100.", "rev-vdW-DF2 relaxation of a slab in our DFT code, 2 runs (102 atoms): 47 to 406 s each on 16 vCPUs (AMD EPYC, Intel Xeon).", "rev-vdW-DF2 single point on a slab in our DFT code, with a search for lower electronic states, 5 runs (102 atoms): 36 to 845 s each on 16 vCPUs (AMD EPYC, Intel Xeon).", "a search for a fragment's poses with the learned potential PET-MAD (87 atoms): 589 s on 16 vCPUs (AMD EPYC).", "a search for a step's saddles with the learned potential PET-MAD, 2 runs (87 to 105 atoms): 1,790 to 4,482 s each on 16 vCPUs (AMD EPYC, Intel Xeon).", "a search for a fragment's poses among spectators with the learned potential PET-MAD (105 atoms): 894 s on 16 vCPUs (AMD EPYC).", "rev-vdW-DF2 search for a saddle and its ends in our DFT code, with the learned potential PET-MAD choosing the steps (105 atoms): 9,589 s on 16 vCPUs (Intel Xeon).", "r²SCAN+rVV10 single point on a slab in our DFT code, with a search for lower electronic states, 2 runs (102 atoms): 212 to 321 s each on 16 vCPUs (Intel Xeon).", "optB88-vdW single point on a slab in our DFT code, with a search for lower electronic states, 2 runs (102 atoms): 43 to 115 s each on 16 vCPUs (AMD EPYC, Intel Xeon).", "RPBE single point on a slab in our DFT code, with a search for lower electronic states, 2 runs (102 atoms): 32 to 57 s each on 16 vCPUs (AMD EPYC).", "rev-vdW-DF2 single point on a slab in our DFT code, with a search for lower electronic states (105 atoms): 340 s on 32 vCPUs (Intel Xeon).", "r²SCAN+rVV10 single point on a slab in our DFT code, with a search for lower electronic states (105 atoms): 606 s on 32 vCPUs (AMD EPYC).", "optB88-vdW single point on a slab in our DFT code, with a search for lower electronic states (105 atoms): 251 s on 32 vCPUs (Intel Xeon).", "RPBE single point on a slab in our DFT code, with a search for lower electronic states (105 atoms): 289 s on 32 vCPUs (Intel Xeon).", "rev-vdW-DF2 force constants of an adsorbate by finite differences in our DFT code (105 atoms): 602 s on 16 vCPUs (AMD EPYC)."]}